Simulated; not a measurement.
{"formula": "Ba2Ga3Ge", "space_group": "Fmmm", "property": "optical response and colour of a metal", "method": {"name": "r²SCAN", "program": "dft", "known_error": "In our tests on 21 metals, its reflectance near 633 nm missed the measured one by 4 percentage points in the median, but by 19 to 28 in copper, TiN and AuAl₂, and in an earlier test by 38 in VN."}, "notes": ["The spectrum is that of independent particles, without local fields or spin–orbit coupling. The free electrons' damping isn't calculated, but taken as 0.1 eV. The transitions between bands are smeared by 0.1 eV, and their lifetimes, which would smooth peaks and dips, are left out.", "A reflectance is a flat surface's at normal incidence, and the colour is that of its mirror reflection in daylight. They and ε are means over polarisations. The film is free-standing and has that mean ε, and the sunlight is AM1.5G. The sphere is far smaller than the wavelength, and a value for a range is a mean over photon energy. The dip is the lowest clear local minimum from 390 to 750 nm, and its place is only rough.", "The lowest plasmon is taken as the first energy at which ε₁ rises through zero with an ε₂ under 2, or under 5 if that zero is sharp. The strongest peak of energy loss can lie far higher. Over 8 eV ε₁ often grazes zero, so the plasmon can be many eV wide, and another zero could have counted. Its energy hasn't been tested against measurement."], "structure": {"cell": {"a": 8.754, "b": 10.258, "c": 15.136}, "sites": [["Ba", "8f", 0.25, 0.25, 0.25], ["Ba", "8h", 0, 0.24, 0], ["Ga", "8i", 0, 0, 0.3347], ["Ga", "16n", 0.2467, 0, 0.4171], ["Ge", "8i", 0, 0, 0.1674]], "relaxed_in": "r²SCAN", "starting_structure": "a calculated one from the Open Quantum Materials Database"}, "values": {"unscreened_plasma_energy_of_free_electrons_eV": 1.66, "least_unscreened_plasma_energy_over_polarisations_eV": 1.3, "polarisation_of_plasmon_and_onset": "along a", "lowest_plasmon_eV": 10.95, "interband_onset_eV": null, "reflectance_percent": {"450 nm": 40, "550 nm": 39, "633 nm": 47, "650 nm": 47}, "permittivity_at_633_nm": {"ε1": 2.5, "ε2": 17}, "dip_in_reflectance": {"wavelength_nm": 520, "reflectance_percent": 37}, "interband_ε2": {"0.5 eV": 35, "0.75 eV": 17, "1 eV": 11, "1.25 eV": 14, "1.5 eV": 19, "2 eV": 16, "3 eV": 15, "5 eV": 8.2}, "colour_CIELAB": {"L*": 70, "a*": 7, "b*": 1, "C*": 7}, "sunlight_absorbed_by_an_opaque_piece_percent": 56, "daylight_through_a_10_nm_film_percent": 35, "width_of_hyperbolic_range_eV": 0.0, "absorption_of_a_small_sphere_in_water_um2_per_um3": {"400 to 700 nm": 13, "700 to 1350 nm": 4.5}, "mean_interband_ε2_from_800_to_2500_nm": 16}, "ground_state": {"method": "r²SCAN", "program": "dft", "energy_above_hull_meV_per_atom": 0, "magnetic_order": "none"}, "notes_on_the_results": {"notes": ["The free electrons' plasma energy is 1.66 eV (1.9 along a, 1.3 along b and 1.7 along c). The plasmon is given for light polarised along a, where the crystal conducts best. That polarisation's ε₁ first rises through zero at 0.21 eV, but with an ε₂ of 51 that is too damped to count as a plasmon. The lowest zero that is sharp, or has little loss, is the plasmon at 10.95 eV.", "Up to 8 eV, the mean ε₂ of the transitions between bands has local peaks of 45 at 0.4 eV, 20 at 1.7 eV and 15 at 3.0 eV. For light polarised along a, the ε₂ of the transitions between bands is already over 1 at 0.3 eV, the lowest energy that is looked at, so no onset is given. A clear window, in which it stays under 1 just above the plasmon, is looked for only where the plasmon lies under 5 eV.", "At 633 nm, by axis, ε is 1.4 + 22i along a, 6.8 + 6.8i along b and −0.59 + 22i along c. Depending on the polarisation, it reflects 54% along a, 30% along b and 56% along c, a contrast of 26 points.", "The absorption of a small sphere of it in water has no strong, clear peak between 0.5 and 5 eV, but rises to 75 μm² per μm³ by 5 eV. The sphere's plasmon needs ε₁ near −3.5 and a small ε₂.", "From 2.99 eV to 5.09 eV, ε₁ is negative for one polarisation and positive for another, and that is the widest of several such stretches. But to count as hyperbolic it has to be larger in size than ε₂ in both, and no such range is 0.05 eV wide. Within that stretch it comes nearest at 4.16 eV, where ε is −4.2 + 8.0i along a, 6.2 + 9.3i along b and −4.5 + 7.4i along c."]}, "run_times": {"this_property": ["r²SCAN single point with independent-particle optics (12 atoms, 189 k-points, 187 bands, k·p interpolation between the k-points): 3.3 min on 4 vCPUs (AMD EPYC)."]}}